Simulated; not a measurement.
{"series": "Loss of iPr from MH(iPr) as a radical, in the gas", "what_changes": "the central atom, M", "about": "These values are gathered from the members' own records, and the series may have further members that aren't given here. A pair of members is compared in the methods that have both. The methods disagree on it if two put it in opposite orders, each by more than any stated margin, and it's otherwise too close to tell if one is within that margin. Signs are counted likewise. A percentage is null where the mean size is within the margin. Agreement between methods doesn't show that they're right.", "quantities": [{"quantity": "the reaction's enthalpy at 298 K, in kJ/mol", "methods_and_checks": ["Single points, in Gaussian bases, on PBE0-D3(BJ) structures, with shared vibrational and spin–orbit terms. CCSD(T) is in a triple-zeta basis, with MP2's correction to quadruple zeta. A member may never have been made. The check that follows covers only the members that are marked as within it. On 36 measured main-group bond enthalpies (nearly all to H, halogens or alkyls, and none of them to Ga or In), ωB97M-V is off by a mean of 10 kJ/mol (3.1%), and passes the marks that were set beforehand."], "members": [{"member": "ZnH(iPr)", "note": "Bonds like this one missed the check: ωB97M-V puts the first bonds of ZnEt2, CdMe2 and HgMe2 15 to 26% over their measured values, and CCSD(T) is high too.", "ωB97M-V": 260.1, "PBE0-D3(BJ)": 244.3, "r²SCAN-D4": 235.3, "ωB97M(2)": 269.0, "CCSD(T)": 281.1}, {"member": "SeH(iPr)", "note": "It's within the check.", "ωB97M-V": 249.8, "PBE0-D3(BJ)": 247.8, "r²SCAN-D4": 234.0, "ωB97M(2)": 263.2, "CCSD(T)": 259.6}, {"member": "TeH(iPr)", "note": "It's within the check. TeH has a degenerate ground state, whose spin–orbit lowering (about 22 kJ/mol to first order) is treated only roughly, and may be missed in part or wholly. Every method shares that error.", "ωB97M-V": 198.2, "PBE0-D3(BJ)": 197.3, "r²SCAN-D4": 181.4, "ωB97M(2)": 212.1, "CCSD(T)": 210.3}], "agreement": {"margin": 4.0, "all methods": {"on_each_member's_sign": {"agree": 3, "disagree": 0}, "on_each_pair's_order": {"agree": 2, "disagree": 0, "too_close_to_tell": 1}}, "PBE0-D3(BJ) against ωB97M-V": {"on_each_member's_sign": {"agree": 3, "disagree": 0}, "on_each_pair's_order": {"agree": 2, "disagree": 0, "too_close_to_tell": 1}, "mean_difference": -6.23, "mean_absolute_difference_as_percent_of_the_mean_size": 2.6, "mean_absolute_difference_in_changes_between_members_as_percent_of_their_mean_size": 24.1}, "r²SCAN-D4 against ωB97M-V": {"on_each_member's_sign": {"agree": 3, "disagree": 0}, "on_each_pair's_order": {"agree": 2, "disagree": 0, "too_close_to_tell": 1}, "mean_difference": -19.1, "mean_absolute_difference_as_percent_of_the_mean_size": 8.1, "mean_absolute_difference_in_changes_between_members_as_percent_of_their_mean_size": 14.5}, "ωB97M(2) against ωB97M-V": {"on_each_member's_sign": {"agree": 3, "disagree": 0}, "on_each_pair's_order": {"agree": 3, "disagree": 0}, "mean_difference": 12.1, "mean_absolute_difference_as_percent_of_the_mean_size": 5.1, "mean_absolute_difference_in_changes_between_members_as_percent_of_their_mean_size": 8.1}, "CCSD(T) against ωB97M-V": {"on_each_member's_sign": {"agree": 3, "disagree": 0}, "on_each_pair's_order": {"agree": 3, "disagree": 0}, "mean_difference": 14.3, "mean_absolute_difference_as_percent_of_the_mean_size": 6.1, "mean_absolute_difference_in_changes_between_members_as_percent_of_their_mean_size": 18.1}}}, {"quantity": "the length of the bond that breaks, in Å", "methods_and_checks": ["Relaxed in PBE0-D3(BJ), in the DFT code. On 33 measured gas-phase bond lengths, PBE0-D3(BJ) is off by a mean of 0.009 Å (0.5%), and passes the marks that were set beforehand."], "members": [{"member": "ZnH(iPr)", "PBE0-D3(BJ)": 1.952}, {"member": "SeH(iPr)", "PBE0-D3(BJ)": 1.971}, {"member": "TeH(iPr)", "PBE0-D3(BJ)": 2.171}]}]}